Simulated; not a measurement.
{"formula": "YCu6In6", "space_group": "Immm", "property": "relaxed structure and formation energy", "method": {"name": "r²SCAN", "program": "dft", "known_error": "On alloys and other crystals with few anions or none in our tests, it missed measured formation enthalpies by 0.05 eV per atom and volumes by 1.5% on average. Its competing phases and elements may have used any of our builds. Put on one zero, their energies agreed within 0.13 meV per atom in nine of ten, but about one magnetic run in fifty ended in another state."}, "notes": ["A learned potential took the relaxation's first steps, and DFT finished it. No distortion of lower symmetry was looked for, except any that an order of spins or orbitals brings, so the crystal may be unstable against one.", "The hull is built from a list of measured and predicted phases of these elements, in the same method. Most of those were relaxed by a learned potential and then loosely by DFT, which in a few left the potential's cell as it was.", "In our tests the cohesive energies of 22 transition metals missed by 0.4 eV per atom on average, and a compound carries its elements' errors in proportion.", "The states at the Fermi level are averaged over about 0.1 eV.", "A label such as Cu1 counts that element's sites, in the structure's order.", "The formation energy is relative to hcp Y (ferromagnetic in r²SCAN, unlike the real metal; the moments lower that metal by about 40 meV per Y atom), fcc Cu and tetragonal In.", "Our list of phases has no other structure of this formula, so none was compared.", "The relaxed crystal is itself among the listed phases, one from the Materials Project."], "structure": {"cell": {"a": 5.418, "b": 9.098, "c": 9.188}, "sites": [["Y", "2a", 0, 0, 0], ["Cu", "4h", 0, 0.2627, 0.5], ["Cu", "8k", 0.25, 0.25, 0.25], ["In", "4g", 0, 0.3378, 0], ["In", "4i", 0, 0, 0.342], ["In", "4j", 0.5, 0, 0.182]], "relaxed_in": "r²SCAN", "before_relaxation": {"source": "a calculated one from the Materials Project", "space_group": "Immm", "cell": {"a": 5.424, "b": 9.109, "c": 9.184}, "sites": [["Y", "2a", 0, 0, 0], ["Cu", "4h", 0, 0.2624, 0.5], ["Cu", "8k", 0.25, 0.25, 0.25], ["In", "4g", 0, 0.3377, 0], ["In", "4i", 0, 0, 0.3422], ["In", "4j", 0.5, 0, 0.1814]]}}, "values": {"formation_energy_eV_per_atom": -0.194, "energy_above_hull_meV_per_atom": 0, "cohesive_energy_eV_per_atom": 3.42, "band_gap_eV": 0.0, "states_at_fermi_level_per_eV_per_atom": 0.22, "unenhanced_sommerfeld_coefficient_mJ_per_K2_per_mol_of_atoms": 0.52, "density_g_per_cm3": 8.5, "volume_Å3_per_atom": 17.42, "magnetic_order": "none", "dimensions_of_bonding": 3, "is_polar": false, "nearest_neighbours_Å": {"Cu–Cu": 2.67, "Cu–In": 2.72, "Y–In": 3.07}, "neighbours": {"Y": "8 In (2 at 3.07, 2 at 3.14 and 4 at 3.18 Å) and 12 Cu (4 at 3.46 and 8 at 3.50 Å)", "Cu1": "4 Cu at 2.67 Å, 6 In (2 at 2.73, 2 at 2.80 and 2 at 2.86 Å) and 2 Y at 3.46 Å [distorted icosahedron]", "Cu2": "4 Cu (2 at 2.67 and 2 at 2.71 Å), 6 In (2 at 2.72 and 4 at 2.78 Å) and 2 Y at 3.50 Å [icosahedron]", "In1": "6 Cu (4 at 2.78 and 2 at 2.86 Å), 7 In (1 at 2.95, 2 at 3.27 and 4 at 3.41 Å) and 1 Y at 3.07 Å", "In2": "6 Cu (4 at 2.78 and 2 at 2.80 Å), 7 In (1 at 2.90, 2 at 3.08 and 4 at 3.41 Å) and 1 Y at 3.14 Å", "In3": "6 Cu (4 at 2.72 and 2 at 2.73 Å), 5 In (2 at 3.08, 2 at 3.27 and 1 at 3.34 Å) and 2 Y at 3.18 Å"}, "lowest_mixture_of_other_formulas": [{"formula": "Cu7In3", "space_group": "P-1", "share_of_atoms": 0.486, "formation_energy_eV_per_atom": -0.038, "structure_is_from": "the Materials Project"}, {"formula": "YIn3", "space_group": "Pm-3m", "share_of_atoms": 0.308, "formation_energy_eV_per_atom": -0.528, "structure_is_from": "the Materials Project"}, {"formula": "Cu10In7", "space_group": "C2/m", "share_of_atoms": 0.206, "formation_energy_eV_per_atom": -0.051, "structure_is_from": "the Materials Project"}], "energy_above_that_mixture_meV_per_atom": -3}, "notes_on_the_results": {"notes": ["No lower state came from starting with parallel spins."]}, "run_times": {"relaxation_and_ground_state": ["The learned potential PET-MAD, first guess at the structure, which DFT may not use (13 atoms): 16 s on 4 vCPUs (AMD EPYC).", "r²SCAN single point, 5 runs (13 atoms): from 10 s (160 k-points, light settings) to 22 s (160 k-points, spin-polarised, light settings) on 4 vCPUs, summing to 78 s.", "r²SCAN relaxation (13 atoms, 160 k-points, 5 steps): 30 s on 4 vCPUs (Intel Xeon 6975P-C).", "r²SCAN relaxation (13 atoms, 384 k-points, 5 steps): 24 s on 16 vCPUs (Intel Xeon).", "r²SCAN single point with band energies (13 atoms, 180 k-points, bands at 195 k-points): 58 s on 4 vCPUs (Intel Xeon 6975P-C).", "Together these used 19 vCPU-minutes."]}}